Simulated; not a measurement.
{"formula": "Ba5Ta4O15", "space_group": "P-3m1", "property": "point defect", "of": {"defect": "O vacancy", "site": ["O", "6i", 0.1633, 0.8367, 0.3859]}, "method": {"name": "DD-RSH-CAM supercell at one k-point, with the atoms held where r²SCAN left them after a search in PBEsol, and corrected for its size", "program": "VASP 6.6.1, with our DFT code for the band gap and the permittivities, and pydefect 0.10.1 for the correction", "known_error": "Seven anion vacancies' levels were 0.2 eV from measured ones on average."}, "notes": ["The remaining notes are on the crystal's structure and ground state.", "In a wide-gap oxide of Ti, V, Nb, Ta, Mo or W, the gap in r²SCAN is typically 0 to 15% below the measured edge of absorption, by our tests.", "With spin–orbit coupling a gap in r²SCAN is usually too narrow, so it needn't be nearer the real one than the gap without."], "caution": "Some of these results are doubtful; see the notes after them.", "values": {"host_band_gap_eV": 5.64, "stable_charges": [2, 1, 0], "further_charges_may_be_stable": true, "transition_levels": [{"charges": "+2/+1", "above_valence_band_eV": 4.43, "below_conduction_band_eV": 1.2}, {"charges": "+1/0", "above_valence_band_eV": 5.07, "below_conduction_band_eV": 0.56}]}, "structure": {"cell": {"a": 5.8, "c": 11.85}, "sites": [["Ba", "1a", 0, 0, 0], ["Ba", "2d", "1/3", "2/3", 0.2114], ["Ba", "2d", "1/3", "2/3", 0.5681], ["Ta", "2c", 0, 0, 0.3137], ["Ta", "2d", "1/3", "2/3", 0.8962], ["O", "3e", 0.5, 0, 0], ["O", "6i", 0.1633, 0.8367, 0.3859], ["O", "6i", 0.1689, 0.8311, 0.8093]], "relaxed_in": "r²SCAN", "starting_structure": "a measured one from the Crystallography Open Database"}, "ground_state": {"method": "r²SCAN", "program": "our DFT code", "energy_above_hull_meV_per_atom": 0, "magnetic_order": "none"}, "notes_on_the_results": {"notes": ["Charges from +2 to 0 were calculated, in a supercell of 72 atoms whose images lie 10.0 Å apart. There, at one mean-value k-point, away from Γ, VASP relaxed six defect structures with PBEsol, and then, with r²SCAN, the best at each charge that the defect held. A relaxation stops, often at its first step in the second functional, once it is predicted to gain under 4 meV more in the first or 8 meV in the second, and that gain is counted. One that runs out of steps may have up to 50 meV left. The size correction (after Kumagai and Oba) uses a static permittivity of 19 to 49 by axis. Of three sites it is on the one that is lowest at a charge of +2, by 1.05 and 1.41 eV in PBEsol. Its other charges were started only there, and on another site its levels may differ.", "VASP then ran DD-RSH-CAM on three of the defect's structures and on the perfect cell, with the atoms held. Those are the states that were stable in r²SCAN or might become so, and the hybrid hasn't tested any other charge. The valence-band top is the perfect cell's highest level, moved by r²SCAN's step from its k-point to the true top, and the gap of 5.6 eV is DD-RSH-CAM's by our DFT code. These values leave out spin–orbit coupling, which narrows the ground state's gap by 0.11 eV. DD-RSH-CAM's share of exact exchange falls from 100% at short range to 23% at long range, which is the inverse of the crystal's electronic permittivity, and is half way between at 0.3 Å. Where a band edge is made of d levels whose shell isn't full, DD-RSH-CAM's gap can be far too wide: by 1 to 3 eV in the monoxides from MnO to NiO (Liu et al., 2020, J. Phys.: Condens. Matter 32, 015502). In our tests it is 0.7 eV too wide in TiO₂, whose shell is empty, and in LiCoO₂, whose cobalt has no moment, it is 6.5 eV where HSE06 gives 4.2.", "As the Fermi level rises through the gap, the defect's charge goes from +2 to +1, then 0. (+2/+1) lies 4.43 eV above the valence-band top and 1.20 eV below the conduction-band bottom. (+1/0) lies 5.07 eV above the valence-band top and 0.56 eV below the conduction-band bottom. No negative state was found to be stable in the gap.", "Counting from the valence-band top, the study from r²SCAN's energies, in HSE06's gap of 4.5 eV, has (+2/+1) at 3.64 eV; (+1/0) at 4.19 eV. That puts (+2/+1) 0.89 eV and (+1/0) 0.34 eV below HSE06's conduction-band bottom. Not all of that study's levels are settled.", "At a charge of +2, its nearest Ta (at first 1.85 Å away) moves about 0.3 Å outwards. At a charge of +1, with one unpaired electron and 61% of the atoms' spin on one Ta, its nearest Ta (at first 1.85 Å away) moves about 0.2 Å outwards. At a charge of 0, its nearest Ta (at first 1.85 Å away) moves about 0.15 Å outwards.", "At a charge of +2, DD-RSH-CAM leaves a force of 1.0 eV/Å, net of any in the perfect cell, on an atom, so that state might gain up to some tenths of an eV by relaxing.", "No run was made at a negative charge, since the search stops where PBEsol shows no level of the defect's own for more electrons, so such a state isn't ruled out."]}, "run_times": {"this_property": ["Our DFT code, r²SCAN DFPT permittivity and Born charges with their ground state (24 atoms, 36 k-points, further k-points of its own for the field's response): 17 s on 16 vCPUs (AMD EPYC).", "Our DFT code, RPA@r²SCAN dielectric matrix at one q-point with its ground state (24 atoms, 4 k-points, 1,440 empty bands, 150 eV screening cutoff): 47 s on 16 vCPUs (AMD EPYC).", "Our DFT code, DD-RSH-CAM single point (24 atoms, 36 k-points): 75 s on 16 vCPUs (AMD EPYC).", "Our DFT code, DD-RSH-CAM's screened stand-in single point with band energies (24 atoms, 36 k-points, bands at 1 k-point): 88 s on 16 vCPUs (AMD EPYC).", "Our DFT code, HSE06 single point with band energies (24 atoms, 36 k-points, bands at 1 k-point): 71 s on 16 vCPUs (AMD EPYC).", "Our DFT code, r²SCAN single point with band energies (24 atoms, 75 k-points, bands at 4 k-points): 15 s on 4 vCPUs (AMD EPYC).", "Our DFT code, r²SCAN DFPT Γ-point phonons, permittivity and Born charges with their ground state (24 atoms, 36 k-points, further k-points of its own for the field's response): 56 s on 16 vCPUs (AMD EPYC).", "pydefect, finite-size charge corrections, 9 runs: 2 to 4 s each on 4 vCPUs, summing to 22 s.", "Its runs, timed or not, include those on the perfect crystal, and the semilocal search for the defect's structures."]}}